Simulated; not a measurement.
{"formula": "Cu2AlBS4", "space_group": "I-4", "property": "point defect", "of": {"defect": "Si on Al's site"}, "method": {"name": "r²SCAN supercell at one k-point, searched from several starting structures in PBEsol, corrected for its size, and set against HSE06's band edges", "program": "VASP 6.6.1, with our DFT code for the band edges and the permittivity, and pydefect 0.10.1 for the correction", "known_error": "Twenty donors' levels were 0.15 eV from measured ones on average, but the seven deeper than 0.1 eV were 0.4 off and the worst 1.4; formation energies were 0.5 eV off for Schottky and Frenkel pairs, nearly all in halides, and a like calculation of neutral oxygen vacancies was 0.8 eV off."}, "notes": ["The remaining notes are on the crystal's structure and ground state.", "r²SCAN puts Cu's and Ag's filled d levels too high, so such a compound's gap is typically 0.6 to 1.1 eV too narrow, and can close."], "caution": "Some of these results are doubtful; see the notes after them.", "values": {"host_band_gap_eV": 3.0, "stable_charges": null, "transition_levels": [{"charges": "+1/0", "above_valence_band_eV": null, "below_conduction_band_eV": null}, {"charges": "0/-1", "above_valence_band_eV": null, "below_conduction_band_eV": null}], "formation_energy_with_fermi_level_at_valence_band_top_eV": {"+1": -0.27, "0": null, "-1": 4.26, "-2": 7.46, "-3": 10.66}, "formation_energy_with_fermi_level_in_mid_gap_eV": null, "growth_for_these_energies": {"favours_the_defect": "most", "chemical_potentials_from_elements_at_0_K_eV": {"Si": -1.23, "Al": -2.48}, "in_equilibrium_with": ["the phases into which the crystal would decompose, in its place", "solid CuAlS₂ from the Materials Project", "solid CuBS₂ from the Materials Project", "solid BS from our own calculations", "solid Cu₃SiS₄ from Alexandria"]}, "unpaired_electrons": {"+1": 0, "0": 1, "-1": 0}}, "structure": {"cell": {"a": 5.122, "c": 9.85}, "sites": [["Cu", "2a", 0, 0, 0], ["Cu", "2c", 0, 0.5, 0.25], ["Al", "2b", 0, 0, 0.5], ["B", "2d", 0, 0.5, 0.75], ["S", "8g", 0.2192, 0.2794, 0.6362]], "relaxed_in": "r²SCAN", "starting_structure": "a calculated one, made by putting other elements into a structure from the Materials Project or the Crystallography Open Database and relaxing it with the learned potential PET-OMat"}, "ground_state": {"method": "r²SCAN", "program": "our DFT code", "energy_above_hull_meV_per_atom": 12, "magnetic_order": "none"}, "notes_on_the_results": {"notes": ["Charges from +1 to −3 were calculated, in a supercell of 48 atoms whose images lie 9.5 Å apart. There, at one mean-value k-point, away from Γ, VASP relaxed 18 defect structures with PBEsol, and then, with r²SCAN, the best at each charge that the defect held. A relaxation stops, often at its first step in the second functional, once it is predicted to gain under 4 meV more in the first or 8 meV in the second, and that gain is counted. One that runs out of steps may have up to 50 meV left. The size correction (after Kumagai and Oba) uses a static permittivity of 8.5.", "Aligned by the mean electrostatic potential, HSE06's valence-band top lies 0.76 eV below r²SCAN's, and its conduction-band bottom 0.08 eV above r²SCAN's, whose gap is 2.16 eV with the supercell's settings. Unless it is said below, a deep level stays put while those edges move, so its depth changes by that edge's shift.", "At a charge of +1, it has 4 S at 2.18 Å, where Al had 4 S at 2.26 Å. At a charge of −1, it has 3 S at 2.26 to 2.29 Å and 2 Cu at 2.41 to 2.61 Å, where Al had 4 S at 2.26 Å (of which 1 S is now 3.45 Å away), and lies 1.3 Å off the site. At a charge of 0 the defect has the localised electron. 25% of its orbital is on one Si, with 39% in all on three S nearby. The Si's 4 bonds to S, of 2.18 Å, lengthen by between 0.06 and 0.17 Å.", "At a charge of −3 it or the atoms near it can rearrange, but the best such structure that was found misses being stable by 0.40 eV where it comes nearest: it has 2 S at 2.29 to 2.42 Å and 3 Cu at 2.31 to 2.44 Å, where Al had 4 S at 2.26 Å (of which 2 S are now 2.87 to 2.96 Å away), and lies 0.9 Å off the site, and one S atom has moved 1.2 Å away from the defect's site.", "These energies put the crystal 12 meV per atom above its competing phases of other formulas, which is within the functional's error, so it is taken as level with them, which narrows the chemical potentials' range or fixes them.", "The following capture's numbers are only for information, and aren't settled, since the energy of one of its two charges isn't. At a charge of 0 the defect can capture a hole from the valence-band top, which frees 2.19 eV. The atoms then move, by 3.3 amu^½ Å in mass-weighted distance, and give 0.73 eV to phonons, so the emission peaks at 1.46 eV. Of that relaxation, 0.08 eV is the correction for the cell's size, mostly for the ions' polarisation beyond it. The motion and its forces are only those within the cell. By the forces that set off that motion, the phonons' mean energy is 40 meV, and so the Huang–Rhys factor is 18. That makes the band 0.40 eV wide at half its height in the cold, and 0.50 eV at 300 K. The two states' parabolas cross 0.73 eV up, which is the classical barrier to capture without light. Any error in HSE06's gap passes into these energies.", "At a charge of 0 the electron is loosely trapped. In our tests such ones came out up to 1.1 eV deeper than in HSE06, so that charge's energy and levels aren't settled. That charge may be the lowest in mid-gap, so the energy there isn't settled.", "These numbers aren't settled, and are only for information. The charges that came out stable are +1, 0 and −1. With the Fermi level at the valence-band top, the formation energy came out at 1.92 eV at a charge of 0. A localised carrier's energy is from an orbital of the distorted cell without it, and moves with its band edge from r²SCAN to HSE06. Counted from the valence-band top, the runs put the level (+1/0) at 2.19 eV and the level (0/−1) at 2.34 eV. In mid-gap the formation energy came out at 1.23 eV.", "With the Fermi level less than 0.27 eV above the valence-band top its energy is below zero, so it would form until it had pushed the Fermi level back.", "The size correction reaches 1.6 eV, so the energy at a charge of −3 is less sure. Only the nearest neighbours are listed, so longer bonds may be left out. HSE06 often makes so wide a gap too narrow, by a few tenths of an eV or, in the widest, by over 2 eV, so levels may lie further from one edge or both than is given, and one just inside the true gap may be missed. The edges' error also passes into the formation energies of charged states, and of those with a shallow or localised carrier."]}, "run_times": {"this_property": ["Our DFT code, r²SCAN single point (8 atoms, 75 k-points): 6 s on 4 vCPUs (AMD EPYC).", "Our DFT code, HSE06 single point with band energies (8 atoms, 75 k-points, bands at 4 k-points): 32 s on 16 vCPUs (AMD EPYC).", "Our DFT code, r²SCAN single point with band energies (8 atoms, 128 k-points, bands at 4 k-points): 6 s on 4 vCPUs (AMD EPYC).", "Our DFT code, r²SCAN DFPT Γ-point phonons, permittivity and Born charges with their ground state (8 atoms, 128 k-points, further k-points of its own for the field's response): 17 s on 16 vCPUs (AMD EPYC).", "pydefect, finite-size charge corrections, 28 runs: 2 to 4 s each on 4 vCPUs (AMD EPYC), summing to 69 s.", "Its runs, timed or not, include those on the perfect crystal, and any on an element, but not those behind its hull of competing phases."]}}